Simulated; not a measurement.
{"formula": "OsBr2Cl8", "space_group": "C2/m", "property": "Mössbauer parameters", "of": {"nucleus": "189Os"}, "method": {"name": "r²SCAN+rVV10", "program": "dft", "known_error": "These runs use the DFT code's usual PAW data, as the ground state did."}, "notes": ["The parameters are for atoms at rest. Velocities are for the γ ray of 36.2 keV. The coupling is eQVzz, for the ground level's tabulated quadrupole moment Q of +860 mb (Stone, IAEA, INDC(NDS)-0833, 2021).", "The hyperfine field rests on the calculated magnetic order, leaves out its orbital and dipolar parts, which can be as large, and isn't given as a value. It has hardly been tested at this nucleus, and may be several times off.", "The isomer shift is against a source of ¹⁸⁹Ir, from the density at the nucleus by a straight line that is fitted to the measured shifts of 5 sites. So few sites, none of them in an alloy, make the known error itself unsure, and three of them are complex ions, which we calculated in salts of our own choice. We haven't compared this nucleus's calculated couplings with measured ones.", "Spin–orbit coupling is left out, which can move the gradients at and beside Os. In our tests it moved some heavy elements' by next to nothing, and Bi's in Bi₂Se₃ by over half.", "The gradients are those of the magnetic state, whose order, uneven filling of the orbitals or slight distortion can give a site a gradient or an asymmetry that the structure's symmetry forbids.", "The gradient at Os depends on how its open d shell is filled, which spin–orbit coupling, left out here, can change. In our tests on four salts of Fe with nearly degenerate d orbitals, the splittings were mostly 1.6 to 3 times too large.", "The remaining notes are on the crystal's structure and ground state.", "Without a U, r²SCAN+rVV10 can turn an insulating oxide or halide with moments into a metal.", "The magnetic orders were compared without spin–orbit coupling, which is strong on Os, and can change which is lowest.", "r²SCAN+rVV10 can give a metal moments that are too large, or that the real one lacks, and can choose the wrong order."], "caution": "The crystal's structure or ground state is in some doubt; see the notes after the results.", "values": {"sites": {"Os": {"isomer_shift_mm_per_s": 0.11, "quadrupole_coupling_mm_per_s": 13.05, "Vzz_1e21_V_per_m2": 18.3, "asymmetry": 0.29, "Vzz_axis": "towards a neighbouring Cl", "contact_hyperfine_field_T": null}}}, "structure": {"cell": {"a": 15.412, "b": 6.811, "c": 6.172, "beta": 110.09}, "sites": [["Os", "2a", 0, 0, 0], ["Br", "4i", 0.2621, 0, 0.4776], ["Cl", "4i", 0.084, 0, 0.3946], ["Cl", "4i", 0.4124, 0, 0.5693], ["Cl", "8j", 0.0954, 0.2352, 0.9429]], "relaxed_in": "r²SCAN+rVV10", "starting_structure": "a calculated one from the Alexandria database"}, "ground_state": {"method": "r²SCAN+rVV10", "program": "dft", "energy_above_hull_meV_per_atom": 30, "magnetic_order": "antiferromagnetic"}, "notes_on_the_results": {"notes": ["At Os the calculation gives a contact hyperfine field of size 65.7 T.", "By Löwdin's projections in the DFT code, Os's d orbitals hold 6.18 electrons, and dxy + dx²−y² − (dxz + dyz)/2 − dz² is +0.04, with z along the axis of Vzz. These counts move charge from anions to cations, so they compare only between sites with like neighbours, and to about 0.03 electron. A positive imbalance makes Vzz more positive, but uneven p orbitals, which aren't counted, often outweigh it.", "The remaining notes are on the crystal's structure and ground state.", "In its magnetic order, a distortion shifts atoms by up to 0.01 Å, which is averaged out in the structure that is given.", "The ground state's Fermi level lies about 0.3 eV below a gap of about 0.6 eV, with 2 holes between them for every 22 atoms. The crystal's molecules are separate and have unpaired electrons, so the run could miss a gap that needs those to stay on their own molecules, or the molecules to distort or pair up."]}, "run_times": {"this_property": ["r²SCAN+rVV10 single point with electric field gradients (22 atoms, 336 k-points, spin-polarised): 4.0 min on 16 vCPUs (Intel Xeon).", "r²SCAN+rVV10 single point with electric field gradients on a coarser k-mesh as a check (22 atoms, 180 k-points, spin-polarised): 36 s on 16 vCPUs (Intel Xeon).", "r²SCAN+rVV10 single point (22 atoms, 168 k-points, spin-polarised): 2.3 min on 16 vCPUs (Intel Xeon).", "Together these used 1.8 vCPU-hours."]}}